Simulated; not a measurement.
{"formula": "MgBe2Te3", "space_group": "Cc", "property": "spin–orbit splittings at the band edges", "method": {"name": "r²SCAN with spin–orbit coupling", "program": "dft", "known_error": "In our tests on 11 semiconductors with no atom heavier than tellurium, r²SCAN's split-off energies were typically 5% under the measured ones (in Carrier and Wei, arXiv:cond-mat/0403409), while its gaps are usually too narrow, and its spin splittings have had only one test against measurement (Sakano et al., arXiv:1205.3005)."}, "notes": ["The bands, and so the gap, were made self-consistent with spin–orbit coupling, with no atom moved.", "Coordinates of k are in the reciprocal axes of the conventional cell.", "The remaining notes are on the crystal's structure and ground state.", "The gap in r²SCAN+rVV10 is typically 20 to 30% too narrow, by our tests.", "With spin–orbit coupling a gap in r²SCAN+rVV10 is usually too narrow, so it needn't be nearer the real one than the gap without."], "values": {"r²SCAN_gap_without_the_coupling_eV": 2.44, "r²SCAN_gap_with_the_coupling_eV": 2.18, "valence_top_at": "Γ", "conduction_bottom_at": "zone-boundary point k = (0, 1, 0)", "valence_spin_splitting_meV": 0, "valence_spin_splitting_coefficient_α_eV_Å": "under 0.05", "conduction_spin_splitting_meV": 0, "conduction_spin_splitting_coefficient_α_eV_Å": "under 0.05"}, "structure": {"cell": {"a": 7.219, "b": 12.614, "c": 7.152, "beta": 108.58}, "sites": [["Mg", "4a", 0, 0.0862, 0], ["Be", "4a", 0.0011, 0.4165, 0.9937], ["Be", "4a", 0.497, 0.2427, 0.9929], ["Te", "4a", 0.3554, 0.3986, 0.0976], ["Te", "4a", 0.3602, 0.233, 0.6262], ["Te", "4a", 0.4034, 0.08, 0.1295]], "relaxed_in": "r²SCAN+rVV10", "starting_structure": "a calculated one from the Alexandria database"}, "ground_state": {"method": "r²SCAN+rVV10", "program": "dft", "energy_above_hull_meV_per_atom": 45, "magnetic_order": "none"}, "notes_on_the_results": {"notes": ["Without the coupling, the valence edge at Γ has three levels within 74 meV. With it, the second pair of levels there lies 46 meV lower than the first, and the third 909 meV lower. The closest fit to one threefold level has a split-off energy of 884 meV. That doesn't count as a value, since without the coupling another level lies 808 meV lower, and the coupling here may be strong enough to mingle the two.", "Without the coupling, the conduction edge isn't a threefold level that lies clear of the other bands, so it gets no split-off energy.", "Spins at the valence edge: the band's two branches lie within 1 meV of each other. Near Γ they have no splitting that is linear in k, or one with a coefficient under 0.05 eV Å.", "Spins at the conduction edge: the band's two branches lie within 1 meV of each other. Near the zone-boundary point k = (0, 1, 0) they have no splitting that is linear in k, or one with a coefficient under 0.05 eV Å."]}, "run_times": {"this_property": ["r²SCAN single point, 2 runs (12 atoms): 15 s (36 k-points) and 30 s (135 k-points) on 4 vCPUs (AMD EPYC).", "r²SCAN single point with band energies (12 atoms, 36 k-points, bands at 79 k-points): 15 s on 16 vCPUs (AMD EPYC).", "r²SCAN single point with band energies, 2 runs (12 atoms, 36 k-points): 17 s (bands at 8 k-points) and 21 s (bands at 20 k-points) on 4 vCPUs (AMD EPYC).", "r²SCAN+SOC single point with band energies (12 atoms, 36 k-points, with a search for the band edges over many further k-points): 55 s on 16 vCPUs (AMD EPYC).", "Together these used 24 vCPU-minutes."]}}